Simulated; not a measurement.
{"material": "amorphous Bi₆₁Zr₃₁Ba₈ oxide", "nominal_atomic_percent": {"Ba": 3.06, "Bi": 23.33, "O": 61.76, "Zr": 11.85}, "how_its_cells_were_made": "The learned potential PET-MAD-S 1.6 cooled 6 melts of about 101 atoms (starting temperature 4000 to 4400 K) at 87 to 96 K/ps, with its pressure corrected to DFT's, to 45% of their starting temperature, and then to 300 K in a few ps. VASP, in r²SCAN+rVV10 without spin, then relaxed each glass's atoms and volume at 0 K. Springs kept the hot anions from pairing. So fast a quench leaves more disorder than a real glass has, and the composition may really crystallise or unmix.", "cell": "Number 1 of 6. One cell's values scatter about the glass's.", "atoms_in_the_cell": {"Ba": 3, "Bi": 24, "O": 63, "Zr": 12}, "structure": {"method": "A learned potential's quench, last relaxed in r²SCAN+rVV10 by our DFT code.", "cubic_cell_side_angstrom": 12.533, "positions_angstrom": {"Ba": [[6.27, 11.27, 10.05], [2.7, 2.51, 3.05], [5.31, 5.24, 10.0]], "Bi": [[9.7, 5.37, 3.21], [8.31, 4.87, 7.29], [11.89, 2.73, 3.74], [0.39, 6.08, 2.05], [8.52, 2.49, 9.7], [5.56, 5.08, 4.72], [0.36, 10.9, 9.57], [7.59, 8.32, 8.25], [11.17, 11.73, 3.68], [7.14, 11.41, 5.46], [6.78, 7.91, 12.02], [9.48, 11.55, 8.18], [5.98, 11.52, 1.3], [3.27, 7.92, 3.97], [9.59, 9.52, 0.94], [0.91, 6.44, 10.91], [3.2, 1.81, 9.15], [2.9, 12.15, 11.66], [5.8, 2.19, 6.93], [2.8, 11.28, 2.92], [4.02, 5.4, 1.13], [0.78, 5.29, 5.63], [11.54, 2.61, 7.46], [5.94, 1.73, 3.51]], "O": [[9.69, 4.64, 11.92], [6.69, 1.66, 1.38], [4.38, 10.24, 2.02], [7.32, 2.69, 5.58], [11.05, 4.58, 1.76], [3.56, 2.7, 0.51], [11.42, 9.8, 8.53], [4.53, 4.45, 3.05], [1.77, 6.57, 3.71], [9.38, 7.45, 8.92], [2.67, 10.01, 11.78], [7.9, 5.18, 2.07], [6.92, 6.31, 8.01], [2.31, 0.03, 1.36], [0.34, 0.74, 3.17], [11.34, 1.7, 5.56], [6.43, 8.43, 10.0], [2.75, 4.94, 11.17], [9.46, 2.4, 7.24], [5.52, 9.86, 12.36], [11.26, 12.2, 9.74], [4.61, 3.52, 5.82], [7.28, 2.75, 11.44], [0.34, 2.36, 0.68], [10.23, 1.1, 3.35], [9.18, 2.78, 1.1], [1.83, 1.92, 10.72], [0.06, 4.6, 11.78], [0.53, 11.65, 11.98], [5.74, 0.43, 5.42], [10.77, 0.79, 0.62], [10.36, 10.48, 11.78], [9.56, 11.29, 2.35], [6.82, 3.66, 8.17], [4.29, 6.62, 5.23], [5.11, 0.09, 12.24], [3.69, 12.37, 9.48], [4.66, 7.24, 12.05], [11.44, 8.59, 1.12], [9.13, 8.02, 11.56], [11.3, 6.93, 10.59], [10.31, 2.12, 10.96], [4.15, 7.45, 2.15], [7.78, 0.79, 3.58], [12.3, 11.04, 1.91], [1.79, 4.54, 1.57], [1.19, 3.37, 4.98], [7.47, 5.84, 11.37], [4.77, 2.48, 10.33], [1.49, 7.58, 0.1], [5.74, 4.26, 0.25], [9.28, 4.63, 9.15], [8.59, 0.16, 9.81], [2.02, 9.48, 1.82], [8.83, 9.99, 9.44], [4.66, 0.18, 2.76], [0.02, 9.25, 10.87], [9.02, 12.31, 5.67], [8.34, 12.33, 0.03], [9.63, 3.55, 4.21], [7.23, 11.33, 7.54], [11.99, 5.44, 4.02], [11.63, 4.52, 6.77]], "Zr": [[8.79, 0.86, 1.7], [3.75, 8.84, 0.49], [1.83, 3.45, 12.12], [5.41, 2.24, 12.29], [0.52, 9.61, 0.4], [10.98, 3.2, 0.11], [10.53, 8.89, 10.19], [0.23, 0.33, 1.08], [9.12, 1.77, 5.16], [10.01, 0.0, 11.37], [9.43, 6.11, 10.58], [7.83, 4.26, 0.32]]}}, "density": {"method": "The volume that VASP's r²SCAN+rVV10 gave after the learned potential's quench.", "known_error": "It was 4% from the measured density (root mean square) in 45 oxide glasses and dense films.", "caution": "Some of these results are doubtful; see the notes after them.", "g_per_cm3": 6.35, "notes_on_the_results": {"caution": ["In this cell, 13% of the volume lies over 2.2 Å from any atom, where another cell of this glass has 1%. Such holes can put the density, the conductivity and the dielectric constants far under a dense film's."]}}, "thermal_conductivity": {"method": "Calculated by the harmonic theory of Allen and Feldman, in r²SCAN+rVV10 without spin, by our plane-wave PAW DFT code. That relaxed the cell's atoms again at its volume, to 0.003 eV/Å, and found its force constants by perturbation theory, at 500 eV and Γ. They were interpolated to 4×4×4 wavevectors, with the long-ranged forces of the Born charges. A mode's diffusivity sums its couplings to the others by the heat flux, and we gave that sum's delta function a Gaussian's standard deviation of 0.86 meV, which is four spacings of the lower half of the modes. The modes have Bose–Einstein statistics, and the structure is frozen at every temperature. Anharmonicity, the long free paths of sound waves, any electrons' heat and a film's interfaces are left out.", "known_error": "It usually reads low, and it failed its check on films. For about 55 bulk oxide glasses at room temperature, it gave a median 0.8 of the measured value, and 0.65 to 1.1 for eight in ten. About a quarter of those were measured as diffusivities, which we multiplied by our own heat capacities. For 19 oxide and nitride films the median was 0.8 too, but that range was 0.5 to 1.6, and it predicted the changes between one laboratory's films no better than assuming none. In–Zn and In–Ga–Zn oxides read 0.45 to 0.75, and no oxide of Hf or Zr could be checked. Other temperatures are nearly unchecked, and the cold values can be much lower still, as Si₃N₄'s was at 100 K.", "at_300_k_w_per_m_k": 0.432, "along_x_y_and_z_at_300_k_w_per_m_k": [0.485, 0.49, 0.321], "by_temperature_w_per_m_k": {"100 K": 0.221, "150 K": 0.302, "200 K": 0.361, "250 K": 0.403, "300 K": 0.432, "400 K": 0.467, "500 K": 0.486, "600 K": 0.497}}, "dielectric_response": {"method": "Perturbation theory in r²SCAN+rVV10 by our DFT code, on a shifted 2×2×2 mesh, with the ions' part from the harmonic modes at Γ. One soft mode can dominate that part in a cell.", "known_error": "These weren't themselves checked against measurements. In 356 oxide cells both constants were a median 2% above those of a method in VASP, whose static constant erred by about 25% against measured oxides. That one was 1.6 to 1.8 times too high for five of nine films with much La or Zr, and only 0.4 to 0.6 of the four highest measured constants, those of Nb₂O₅, SrTa₂O₆, LaLuO₃ and a bismuth borate.", "electronic_dielectric_constant": 4.08, "static_dielectric_constant": 18.6, "mean_born_charges_e": {"Ba": 2.74, "Bi": 3.44, "O": -2.37, "Zr": 4.89}}, "run_times": ["r²SCAN+rVV10 relaxation, perturbation theory with a field and Allen–Feldman sums in our DFT code (102 atoms): 1,099 s on 16 vCPUs (AMD EPYC)."]}